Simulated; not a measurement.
{"formula": "K7TaAs4", "space_group": "Pmn2_1", "property": "electric field gradients and quadrupole couplings", "method": {"name": "r²SCAN+rVV10", "program": "dft", "known_error": "In our tests on 74 crystals, 83 quadrupole couplings of various elements lay typically 10% from the measured ones, and within 25% four times in five, though small ones can be far off."}, "notes": ["The gradients are for atoms at rest. Vzz is the tensor's principal value of largest size. A coupling is the size of eQVzz/h, for the isotope's tabulated quadrupole moment Q (Stone, IAEA, INDC(NDS)-0833, 2021). A site's number counts its element's sites in the structure's order.", "Spin–orbit coupling is left out, which can move the gradients at and beside Ta. In our tests it moved some heavy elements' by next to nothing, and Bi's in Bi₂Se₃ by over half.", "The remaining notes are on the crystal's structure and ground state.", "The gap in r²SCAN+rVV10 is typically 20 to 30% too narrow, by our tests."], "caution": "Some of these results are doubtful; see the notes after them.", "values": {"sites": {"K1": {"Vzz_1e21_V_per_m2": -1.15, "asymmetry": 0.92, "isotope": "39K", "quadrupole_coupling_size_MHz": 1.67, "highest_NQR_line_MHz": 0.948}, "K2": {"Vzz_1e21_V_per_m2": 2.45, "asymmetry": 0.16, "isotope": "39K", "quadrupole_coupling_size_MHz": 3.57, "highest_NQR_line_MHz": 1.79}, "K3": {"Vzz_1e21_V_per_m2": -2.44, "asymmetry": 0.93, "isotope": "39K", "quadrupole_coupling_size_MHz": 3.56, "highest_NQR_line_MHz": 2.02}, "K4": {"Vzz_1e21_V_per_m2": -2.9, "asymmetry": 0.41, "isotope": "39K", "quadrupole_coupling_size_MHz": 4.22, "highest_NQR_line_MHz": 2.17}, "K5": {"Vzz_1e21_V_per_m2": 1.42, "asymmetry": 0.14, "isotope": "39K", "quadrupole_coupling_size_MHz": 2.08, "highest_NQR_line_MHz": 1.04}, "Ta": {"Vzz_1e21_V_per_m2": 2.54, "asymmetry": 0.7, "isotope": "181Ta", "quadrupole_coupling_size_MHz": 194, "highest_NQR_line_MHz": 39.5}, "As1": {"Vzz_1e21_V_per_m2": 4.66, "asymmetry": 0.89, "Vzz_axis": "at 87° to its shortest bond (to Ta)", "isotope": "75As", "quadrupole_coupling_size_MHz": 35.0, "highest_NQR_line_MHz": 19.7}, "As2": {"Vzz_1e21_V_per_m2": -4.67, "asymmetry": 0.01, "Vzz_axis": "towards a neighbouring Ta", "isotope": "75As", "quadrupole_coupling_size_MHz": 35.1, "highest_NQR_line_MHz": 17.6}, "As3": {"Vzz_1e21_V_per_m2": -3.15, "asymmetry": 0.39, "Vzz_axis": "towards a neighbouring Ta", "isotope": "75As", "quadrupole_coupling_size_MHz": 23.7, "highest_NQR_line_MHz": 12.1}}}, "structure": {"cell": {"a": 10.118, "b": 9.11, "c": 8.223}, "sites": [["K", "2a", 0, 0.0415, 0], ["K", "2a", 0, 0.3426, 0.2046], ["K", "2a", 0, 0.9104, 0.4722], ["K", "4b", 0.2088, 0.5351, 0.4918], ["K", "4b", 0.2145, 0.167, 0.6618], ["Ta", "2a", 0, 0.6782, 0.8678], ["As", "2a", 0, 0.4136, 0.7888], ["As", "2a", 0, 0.6857, 0.1687], ["As", "4b", 0.2051, 0.8107, 0.7717]], "relaxed_in": "r²SCAN+rVV10", "starting_structure": "a measured one from the Crystallography Open Database"}, "ground_state": {"method": "r²SCAN+rVV10", "program": "dft", "energy_above_hull_meV_per_atom": 0, "magnetic_order": "none"}, "notes_on_the_results": {"notes": ["By Löwdin's projections, As1's p orbital along the axis of Vzz holds 1.52 electrons, and the two across it 1.48 each on average; As2's p orbital along the axis of Vzz holds 1.43 electrons, and the two across it 1.53 each on average; As3's p orbital along the axis of Vzz holds 1.44 electrons, and the two across it 1.53 each on average. These counts move charge from anions to cations, so they compare only between sites with like neighbours, and to about 0.03 electron. In our tests an imbalance of under 0.2 electron followed the gradient poorly.", "Where the asymmetry is near 1, Vzz's sign and axis say little."]}, "run_times": {"this_property": ["r²SCAN+rVV10 single point with electric field gradients (24 atoms, 54 k-points): 31 s on 16 vCPUs (AMD EPYC).", "r²SCAN+rVV10 single point (24 atoms, 54 k-points): 55 s on 16 vCPUs (AMD EPYC).", "Together these used 23 vCPU-minutes."]}}